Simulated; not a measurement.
{"formula": "NiPdTe4", "space_group": "P2/m", "property": "relaxed structure and formation energy", "method": {"name": "r²SCAN+rVV10", "program": "dft", "known_error": "On layered crystals in our tests, it missed measured formation enthalpies by 0.08 eV per atom and volumes by 1.9% on average. Its competing phases and elements may have used any of our builds. Put on one zero, their energies agreed within 0.13 meV per atom in nine of ten, but about one magnetic run in fifty ended in another state."}, "notes": ["A learned potential took the relaxation's first steps, and DFT finished it. No distortion of lower symmetry was looked for, except any that an order of spins or orbitals brings, so the crystal may be unstable against one.", "The values with spin–orbit coupling rest on a further run, with no atom moved. All the others leave it out.", "The hull is built from a list of measured and predicted phases of these elements, in the same method. Most of those were relaxed by a learned potential and then loosely by DFT, which in a few left the potential's cell as it was.", "In our tests the cohesive energies of 22 transition metals missed by 0.4 eV per atom on average, and a compound carries its elements' errors in proportion.", "The states at the Fermi level are averaged over about 0.1 eV.", "A label such as Te1 counts that element's sites, in the structure's order.", "Our list of phases has no other structure of this formula, so none was compared."], "structure": {"cell": {"a": 5.211, "b": 3.947, "c": 6.87, "beta": 89.66}, "sites": [["Ni", "1a", 0, 0, 0], ["Pd", "1f", 0, 0.5, 0.5], ["Te", "2m", 0.2599, 0, 0.3183], ["Te", "2n", 0.2521, 0.5, 0.8427]], "relaxed_in": "r²SCAN+rVV10", "before_relaxation": {"source": "a calculated one from the Alexandria database", "space_group": "P2/m", "cell": {"a": 5.254, "b": 3.984, "c": 6.952, "beta": 90.24}, "sites": [["Ni", "1a", 0, 0, 0], ["Pd", "1f", 0, 0.5, 0.5], ["Te", "2m", 0.2583, 0, 0.3193], ["Te", "2n", 0.2514, 0.5, 0.8449]]}}, "values": {"formation_energy_eV_per_atom": -0.291, "energy_above_hull_meV_per_atom": 6, "cohesive_energy_eV_per_atom": 3.52, "band_gap_eV": 0.0, "states_at_fermi_level_per_eV_per_atom": 0.48, "unenhanced_sommerfeld_coefficient_mJ_per_K2_per_mol_of_atoms": 1.12, "density_g_per_cm3": 7.94, "volume_Å3_per_atom": 23.55, "magnetic_order": "none", "formation_energy_with_spin_orbit_eV_per_atom": -0.287, "band_gap_with_spin_orbit_eV": 0.0, "states_at_fermi_level_with_spin_orbit_per_eV_per_atom": 0.49, "dimensions_of_bonding": 2, "is_polar": false, "nearest_neighbours_Å": {"Ni–Te": 2.58, "Pd–Te": 2.7}, "neighbours": {"Ni": "6 Te (2 at 2.58 and 4 at 2.60 Å) [NiTe₆ octahedron, angles 81 to 99°]", "Pd": "6 Te at 2.70 Å [PdTe₆ octahedron, angles 81 to 99°]", "Te1": "1 Ni at 2.58 Å and 2 Pd at 2.70 Å", "Te2": "2 Ni at 2.60 Å and 1 Pd at 2.70 Å"}, "shortest_distances_of_other_pairs_Å": {"Ni–Ni": 3.95, "Pd–Pd": 3.95, "Ni–Pd": 3.96}, "lowest_mixture_of_other_formulas": [{"formula": "NiTe2", "space_group": "P-3m1", "share_of_atoms": 0.5, "formation_energy_eV_per_atom": -0.245, "structure_is_from": "the Materials Project"}, {"formula": "PdTe2", "space_group": "P-3m1", "share_of_atoms": 0.5, "formation_energy_eV_per_atom": -0.349, "structure_is_from": "the Materials Project"}], "energy_above_that_mixture_meV_per_atom": 6}, "notes_on_the_results": {"notes": ["Through its 6 Te, Ni shares edges with 2 Ni and 4 Pd. Through its 6 Te, Pd shares edges with 4 Ni and 2 Pd.", "The strongest bonds, judged by their lengths, form layers, and the shortest contact between those is Te–Te at 3.38 Å.", "The formation energy is relative to ferromagnetic fcc Ni, fcc Pd (ferromagnetic in r²SCAN+rVV10, unlike the real metal; the moments lower that metal by about 10 meV per Pd atom) and trigonal Te.", "The relaxed crystal is itself among the listed phases, one from Alexandria.", "No lower state came from starting with parallel or opposed spins. The first, coarse run had moments, which died in the relaxation."]}, "run_times": {"relaxation_and_ground_state": ["The learned potential PET-OMat, first guess at the structure, which DFT may not use (6 atoms): 10 s on 4 vCPUs (AMD EPYC).", "r²SCAN+rVV10 single point, 8 runs (6 atoms): from 10 s (240 k-points, light settings) to 19 s (224 k-points, spin-polarised, light settings) on 4 vCPUs (AMD EPYC), summing to 2.0 min.", "r²SCAN+rVV10 single point, 5 runs (12 atoms, spin-polarised, light settings): from 14 s (128 k-points) to 18 s (120 k-points) on 16 vCPUs (AMD EPYC), summing to 75 s.", "r²SCAN+rVV10 relaxation, 3 runs (6 atoms, 7 steps): from 22 s (280 k-points, spin-polarised) to 24 s (630 k-points) on 16 vCPUs (AMD EPYC), summing to 70 s.", "r²SCAN+rVV10 single point with band energies (6 atoms, 300 k-points, bands at 434 k-points): 11 s on 16 vCPUs (AMD EPYC).", "r²SCAN+rVV10 single point with density of states (6 atoms, 144 k-points, 1,152-point k-mesh for the density of states): 11 s on 16 vCPUs (AMD EPYC).", "r²SCAN+rVV10+SOC single point with density of states (6 atoms, 144 k-points, 1,152-point k-mesh for the density of states): 41 s on 16 vCPUs (AMD EPYC).", "Together these used 64 vCPU-minutes."]}}